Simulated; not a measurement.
{"formula": "Fe", "space_group": "Im-3m", "property": "sound speeds, the Debye temperature, and rough estimates of the thermal conductivity", "method": {"name": "Christoffel's equation for sound, starting from the crystal as relaxed in PBE+D3", "program": "dft", "run_in": "PBE+D3", "by_quantity": ["Debye temperature, longitudinal speed of sound, transverse speed of sound: PBE+D3, from the elastic constants"], "in_general": "The elastic constants, from strained cells in the ground state's own method, give the speeds and the Debye temperature. Cahill's model gives the conductivity of a glass, and Slack's formula a rough one for the crystal, with no scattering calculated and the anharmonicity guessed from Poisson's ratio. In our test on 51 measured crystals, with r²SCAN's elastic constants, Slack's was typically off by a factor of 2.6, either way. The ground state's own program gives the stresses. Our own scripts fit the elastic constants to them, and apply the published formulas."}, "structure": {"cell": {"a": 2.807}, "sites": [["Fe", "2a", 0, 0, 0]], "relaxed_in": "PBE+D3", "starting_structure": "a measured one from the Crystallography Open Database"}, "values": {"longitudinal_sound_speed_of_a_polycrystal_in_km/s": 6.42, "shear_sound_speed_of_a_polycrystal_in_km/s": 3.44, "Debye_mean_of_the_sound_speeds_in_km/s": 3.83, "highest_sound_speed_in_any_direction_in_km/s": 6.71, "lowest_sound_speed_in_any_direction_in_km/s": 2.94, "acoustic_impedance_of_a_polycrystal_in_MRayl": 53.8, "Debye_temperature_from_the_elastic_constants_in_K": 511, "least_lattice_thermal_conductivity_at_300_K_by_Cahill's_model_in_W/(m_K)": 1.23, "lattice_thermal_conductivity_at_300_K_by_Slack's_formula_in_W/(m_K)": null}, "notes_on_the_results": {"notes": ["Sound, from the elastic constants by the DFT code's PBE+D3: in a polycrystal 6.42 km/s lengthwise and 3.44 in shear, from a bulk modulus of 213 GPa, a shear modulus of 99.4 GPa and a density of 8.39 g/cm³. Its acoustic impedance is 53.8 MRayl.", "The three waves' speeds in km/s are 6.07, 3.83 and 3.83 along a. Over all directions they range from 2.94 to 6.71.", "Debye temperature: 511 K, from a mean speed of 3.83 km/s, which is over the single crystal's directions and weights the slowest waves most.", "Cahill's model gives 1.23 W/(m K) at 300 K for the conductivity that its lattice would have as a glass, which is roughly the least that it could have.", "In PBE+D3 it is a metal, whose electrons carry and scatter heat, so Slack's estimate is left out."]}, "run_times": {"this_calculation": ["PBE+D3 relaxation in a fixed cell for the elastic constants, 2 runs (1 atom, 33×33×33 k-mesh, spin-polarised, 1 step): 11 to 12 s each on 16 vCPUs (AMD EPYC).", "PBE+D3 relaxation in a fixed cell for the elastic constants (1 atom, 33×33×33 k-mesh, spin-polarised, 1 step): 5 s on 4 vCPUs (AMD EPYC).", "Together these used 6.5 vCPU-minutes."]}}